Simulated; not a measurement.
{"title": "H₂O breaking the last Si–O back bond of (*O)SiF₃, on α-cristobalite SiO₂(101) with 4.9 single silanols per nm²", "sort": "cleavage of the last back bond", "process": "chemical etching, by neutral molecules or atoms in a vacuum, with no ions, light or solvent", "equation": "(*O)SiF₃ + H₂O(g) → *OH + SiF₃(OH)(g)", "notation": "A star marks an atom that is bound to the rest of the solid, a dot a dangling bond, and (g) one molecule or atom in the gas.", "surface": "α-cristobalite SiO₂(101) with 4.9 single silanols per nm². In place of one OH, a further Si atom with F, F and F was bound to the surface through O.", "molecules": ["H₂O, water"], "series": [{"series": "A molecule breaks one of a surface atom's bonds (the proton's relay: none; the surface: α-cristobalite SiO₂(101) with 4.9 single silanols per nm²; the site: 1; the bond: to *O (a back bond); the atom's end groups: F₃; the atom's bonds to the solid: 1; the added atom: Si through O)", "what_changes": "the etchant", "here": "H₂O"}, {"series": "A molecule breaks one of a surface atom's bonds (the etchant: H₂O; the proton's relay: none; the surface: α-cristobalite SiO₂(101) with 4.9 single silanols per nm²; the site: 1; the bond: to *O (a back bond); the atom's bonds to the solid: 1; the added atom: Si through O)", "what_changes": "the atom's end groups", "here": "F₃"}], "method": {"slab": "The slab was cut from the bulk crystal, with two sheets of tetrahedra. Its lowest layers are held at the bulk's places, and their cut bonds are capped with H. Its top was annealed with the learned potential PET-MAD-S 1.6, and r²SCAN+rVV10 then chose among several forms. For this record DFT relaxed all but the 40 held atoms of the slab's 115 (Si₃₃H₁₅O₆₄F₃), in a periodic cell of 12.86 by 12.86 Å at 99° (1.63 nm²) that is 25 Å high. The cell's sides and the held atoms' places were set beforehand, with our DFT code, another plane-wave PAW code.", "dft": "Plane-wave PAW DFT in VASP 6.6.1, with a cutoff of 500 eV, the Γ point alone, Gaussian smearing of 0.01 eV and a dipole correction. Each gas is one molecule in a box, at the same cutoff. The PAW datasets are VASP's F_GW_new, H_GW, O_GW_new and Si, whose projectors are applied in real space on slabs. Structures were converged on r²SCAN+rVV10's own forces, to 0.03 eV/Å unless a doubt says otherwise, by our optimiser, in which a learned potential only chooses the next point. Each energy is then a single point from a fresh start, with its total moment held at a whole number. Where a closed shell on a slab had orbitals that polarise easily, or a narrow gap, a start with opposed moments was tried too, and a triplet if that won, if the gap was narrow or, in r²SCAN+rVV10, if one atom had filled and empty levels close together. A molecule with a small gap was tried at other total moments. Other methods began from r²SCAN+rVV10's moments, and on a slab kept an open shell's total. The lowest state is given, and that search can miss a lower one. The values in HSE06-D3(BJ), rev-vdW-DF2 and RPBE are such single points on r²SCAN+rVV10's structures, and not those methods' own minima or saddles. RPBE has no dispersion term, so can put a state that dispersion binds, as it does a large adsorbed molecule, far too high. Short launches in RPBE start each run, seed its spins, and print the charges of r²SCAN+rVV10's orbitals, which they then hold still. Their energies and forces, of which VASP can warn, aren't used. HSE06's exact exchange is on VASP's coarser grid (PRECFOCK = Fast), which by an estimate puts about 1% of such cases off by 0.02 to 0.05 eV, or over 10% of a small value.", "search": "Paths were searched with the potential PET-MAD (PET-MAD-S 1.6, learned from r²SCAN without spin), with D3(BJ) added. From 1 choice of reacting atoms it relaxed 179 poses with the bonds half made, tried to climb from 26 of them to saddles, and drove the bonds from 16 other starts, and found 40 paths, repeats included. 7 of the lowest paths were then tried in DFT. The record gives one that runs downhill from the gas if there is one, and otherwise the lowest, preferring those without side reactions. Each saddle has a negative curvature in DFT, and was followed down on both sides. A lower path, or another reaction altogether, may exist. Any barrier between the gas and the path's start wasn't searched for in DFT. Beside those counts, a second search from 40 new starts, with another learned potential, offered DFT two further paths. The path that is given came from it. The lowest product was also sought by a second search, from new starts. Adsorbed forms were then sought again, by 268 relaxations on PET-MAD, this time also keeping those in which a proton passes to a base. DFT relaxed 1 of the new forms, which gave the adsorbed complex. That further search for adsorbed forms also began on O atoms within 5.8 Å of the reacting atom, as it did in only a few like steps. It gave a distant form, in which the gas lies 5.8 Å from the nearest of the surface's reacting atoms.", "clusters": "A value “on a cluster” is the slab's in HSE06-D3(BJ), plus the named method's less HSE06-D3(BJ)'s on H5F3O2Si2, which is cut from each structure around the reacting atoms, with H on its 3 cut bonds. A gas is its own cluster. Those runs are PySCF's, all-electron and scalar-relativistic (X2C), with density fitting and no counterpoise correction. The functionals are in x2c-TZVPPall with added diffuse functions, and the VV10 and rVV10 terms are evaluated on densities that were converged without them. CCSD(T) is on restricted Hartree–Fock orbitals in x2c-TZVPPall, with a frozen core, and without the empty natural orbitals that MP2 and HSE06 hardly fill. MP2 adds those orbitals and the step to x2c-QZVPPall with diffuse functions, without extrapolating. Whatever the cluster leaves out, such as most of a molecule's binding by dispersion, stays the hybrid's. As a test of the cut, the change from r²SCAN+rVV10 to HSE06-D3(BJ) in the barrier differs by 0.03 eV between cluster and slab, or 2% of that value. In six steps of deposition, ωB97M-V's values on a cluster lay a mean 0.07 eV (6%) from its values on the whole slab in our DFT code, mostly binding more, and 0.19 eV (25%) for one adsorption.", "zero_point_terms": "They are harmonic, from the vibrations of 9 atoms at and around the reacting bonds, with all the others held. DFT's are from central differences of 0.03 Å, which soften the turning of an X–H, so that a free H₂'s or HF's reads up to about 200i cm⁻¹. "}, "known_errors": ["Where 17 saddles from the same search were set against experiments, mostly for small molecules on silicon and metals, r²SCAN+rVV10's energy from the gas was off by 0.38 eV on average (70% of their mean size), and too low in 16. Against seven measured activation energies of eliminations from silanes, halodisilanes and germanes in the gas, r²SCAN+rVV10 with zero-point terms was off by 0.18 eV on average (8%), and missed our mark on the changes between like reactions (0.28 eV off, or about 100% of their mean size). On those molecules ωB97M-V (7%) and CCSD(T) (5%) met our marks. The highest step of one atom's removal didn't predict the measured activation energies of eight whole etches of Si and SiO₂, and missed our mark. Three of those, all by halogens or their atoms, had a stage for which no path to a stable product was found, and the other five were off by 0.8 eV on average (about 80%). These checks, and any counts of repeated searches, are from calculations in our DFT code, another code. The quickest 26 of 28 steps that were searched afresh in both codes had the same sort of outcome, though in one a search found only a part of the path. Their r²SCAN+rVV10 barriers and other energies differed by a mean 0.018 eV (under 2%), and by at most 0.05 eV but for two reaction energies (0.13 and 0.28 eV), whose searches probably found different products. The other 2 weren't compared.", "In a random 44 steps with a whole barrier, a harder search from another seed moved that by a mean 0.04 eV (3%), and lowered no highest saddle by over 0.05 eV, but in two it found only a barrier 0.3 or 0.5 eV (5 or 48%) higher. Of eight with a partial or stray path, it lowered one by 1.05 eV (75% of those barriers' mean). Of 11 with no barrier, it gave a saddle in one. ", "Energies are electronic ones, extrapolated to no smearing, with no zero-point, thermal or entropy terms and no spin–orbit coupling. They hold for this slab and coverage, and the slab's size wasn't varied for this case.", "A lower adsorbed form may still lie nearby. "], "reacting_bonds": {"mechanism_searched": "The reacting Si atom gains OH, and the O atom from which it parts gains H.", "site_and_mechanism": "directly", "bonds_to_form": ["Si112–O116", "O111–H117"], "bonds_to_break": ["O116–H117", "Si112–O111"]}, "outcome": "One saddle was found on the path.", "values": [{"quantity": "barrier", "definition": "The energy of the saddle less that of the adsorbed complex. The path itself starts 0.24 eV above the latter, and no barrier between those two was calculated.", "eV": {"r²SCAN+rVV10": 1.36, "CCSD(T) on a cluster": 1.67, "HSE06-D3(BJ)": 1.49, "rev-vdW-DF2": 1.35, "RPBE": 1.7, "ωB97M-V on a cluster": 1.55}, "agreement": "The slab's 3 methods with dispersion span 0.14 eV, or 10% of r²SCAN+rVV10's value.", "zero_point_term_to_add_eV": {"r²SCAN+rVV10": -0.1}}, {"quantity": "saddle's energy from the gas", "definition": "The energy of the saddle less that of the reactants apart. It's negative where the saddle lies below the gas's level.", "eV": {"r²SCAN+rVV10": 0.61, "CCSD(T) on a cluster": 0.94, "HSE06-D3(BJ)": 0.76, "rev-vdW-DF2": 0.66, "RPBE": 1.31, "ωB97M-V on a cluster": 0.81}, "agreement": "The slab's 3 methods with dispersion agree on the sign, and span 0.15 eV, or 25% of r²SCAN+rVV10's value. RPBE, without dispersion, has the same sign as r²SCAN+rVV10.", "zero_point_term_to_add_eV": {"r²SCAN+rVV10": 0.01}}, {"quantity": "reverse barrier", "definition": "The energy of the saddle less that of the path's end.", "eV": {"r²SCAN+rVV10": 0.97, "CCSD(T) on a cluster": 1.2, "HSE06-D3(BJ)": 1.07, "rev-vdW-DF2": 1.01, "RPBE": 1.48, "ωB97M-V on a cluster": 1.11}, "agreement": "The slab's 3 methods with dispersion span 0.10 eV, or 10% of r²SCAN+rVV10's value.", "zero_point_term_to_add_eV": {"r²SCAN+rVV10": -0.08}}, {"quantity": "adsorption energy", "definition": "The energy of the adsorbed complex less that of the reactants apart. It's negative where the gas binds, before it reacts. Only places near the reacting sites were searched.", "eV": {"r²SCAN+rVV10": -0.75, "CCSD(T) on a cluster": -0.73, "HSE06-D3(BJ)": -0.73, "rev-vdW-DF2": -0.69, "RPBE": -0.39, "ωB97M-V on a cluster": -0.73}, "agreement": "The slab's 3 methods with dispersion agree on the sign, and span 0.06 eV, or 8% of r²SCAN+rVV10's value. RPBE, without dispersion, has the same sign as r²SCAN+rVV10.", "zero_point_term_to_add_eV": {"r²SCAN+rVV10": 0.11}}, {"quantity": "reaction energy", "definition": "The energy of the products apart less that of the reactants apart. It's negative where the step releases energy. The surface after was relaxed from this path's end, and may not be in its lowest form.", "eV": {"r²SCAN+rVV10": 0.36, "CCSD(T) on a cluster": 0.43, "HSE06-D3(BJ)": 0.4, "rev-vdW-DF2": 0.3, "RPBE": 0.1, "ωB97M-V on a cluster": 0.4}, "agreement": "The slab's 3 methods with dispersion agree on the sign, and span 0.10 eV, or 28% of r²SCAN+rVV10's value. RPBE, without dispersion, has the same sign as r²SCAN+rVV10.", "zero_point_term_to_add_eV": {"r²SCAN+rVV10": 0.03}}, {"quantity": "reaction energy before anything leaves", "definition": "The energy of the path's end less that of the reactants apart.", "eV": {"r²SCAN+rVV10": -0.35, "CCSD(T) on a cluster": -0.26, "HSE06-D3(BJ)": -0.31, "rev-vdW-DF2": -0.35, "RPBE": -0.17, "ωB97M-V on a cluster": -0.29}, "agreement": "The slab's 3 methods with dispersion agree on the sign, and span 0.04 eV, or 11% of r²SCAN+rVV10's value. RPBE, without dispersion, has the same sign as r²SCAN+rVV10.", "zero_point_term_to_add_eV": {"r²SCAN+rVV10": 0.09}}, {"quantity": "desorption energy of what leaves", "definition": "The energy of the products apart less that of the path's end. It includes the surface's relaxation afterwards, and no barrier to it was searched for.", "eV": {"r²SCAN+rVV10": 0.71, "CCSD(T) on a cluster": 0.69, "HSE06-D3(BJ)": 0.71, "rev-vdW-DF2": 0.65, "RPBE": 0.27, "ωB97M-V on a cluster": 0.69}, "agreement": "The slab's 3 methods with dispersion agree on the sign, and span 0.06 eV, or 8% of r²SCAN+rVV10's value. RPBE, without dispersion, has the same sign as r²SCAN+rVV10.", "zero_point_term_to_add_eV": {"r²SCAN+rVV10": -0.07}}], "rate_constants": {"about": "log₁₀ of rates in s⁻¹ over one saddle at one site, by harmonic transition-state theory. Each takes its method's energies, and r²SCAN+rVV10's quantum vibrations of the atoms that the zero-point terms cover, with those under 50 cm⁻¹ raised to that. The spread is that of the methods with dispersion. It isn't the whole error, since tunnelling, other paths, anharmonic motion and the other atoms' entropy are left out. None is given where a barrier is too low for the theory, or from a molecule that the method binds by under 3kT. They haven't been checked against measurements, and aren't rates of growth or etching.", "tables": [{"of": "From the gas over the saddle. It's for a free site and an ideal gas at 1 Torr, and holds while adsorbed molecules mostly desorb again. None is given where they would mostly fill the site.", "rates": [{"celsius": 25, "log10_per_second": {"r²SCAN+rVV10": null, "CCSD(T) on a cluster": null, "HSE06-D3(BJ)": null, "rev-vdW-DF2": -9.5, "RPBE": -20.4, "ωB97M-V on a cluster": null}}, {"celsius": 250, "log10_per_second": {"r²SCAN+rVV10": -4.5, "CCSD(T) on a cluster": -7.7, "HSE06-D3(BJ)": -5.9, "rev-vdW-DF2": -5.0, "RPBE": -11.2, "ωB97M-V on a cluster": -6.4}, "spread_in_decades": 3.2}, {"celsius": 600, "log10_per_second": {"r²SCAN+rVV10": -2.1, "CCSD(T) on a cluster": -4.1, "HSE06-D3(BJ)": -3.0, "rev-vdW-DF2": -2.4, "RPBE": -6.1, "ωB97M-V on a cluster": -3.3}, "spread_in_decades": 2.0}]}, {"of": "From the adsorbed complex over the saddle. The molecule can desorb instead, so this doesn't rank gases by how readily they react.", "rates": [{"celsius": 25, "log10_per_second": {"r²SCAN+rVV10": -9.2, "CCSD(T) on a cluster": -14.5, "HSE06-D3(BJ)": -11.5, "rev-vdW-DF2": -9.1, "RPBE": -15.0, "ωB97M-V on a cluster": -12.4}, "spread_in_decades": 5.4}, {"celsius": 250, "log10_per_second": {"r²SCAN+rVV10": -0.2, "CCSD(T) on a cluster": -3.2, "HSE06-D3(BJ)": -1.5, "rev-vdW-DF2": -0.1, "RPBE": -3.5, "ωB97M-V on a cluster": -2.0}, "spread_in_decades": 3.1}, {"celsius": 600, "log10_per_second": {"r²SCAN+rVV10": 4.6, "CCSD(T) on a cluster": 2.8, "HSE06-D3(BJ)": 3.8, "rev-vdW-DF2": 4.6, "RPBE": 2.6, "ωB97M-V on a cluster": 3.5}, "spread_in_decades": 1.8}]}, {"of": "Backwards from the path's end over the saddle. The molecule can desorb instead, so this doesn't rank gases by how readily they react.", "rates": [{"celsius": 25, "log10_per_second": {"r²SCAN+rVV10": -3.2, "CCSD(T) on a cluster": -7.2, "HSE06-D3(BJ)": -4.9, "rev-vdW-DF2": -4.0, "RPBE": -11.9, "ωB97M-V on a cluster": -5.6}, "spread_in_decades": 4.0}, {"celsius": 250, "log10_per_second": {"r²SCAN+rVV10": 3.1, "CCSD(T) on a cluster": 0.9, "HSE06-D3(BJ)": 2.1, "rev-vdW-DF2": 2.7, "RPBE": -1.8, "ωB97M-V on a cluster": 1.7}, "spread_in_decades": 2.2}, {"celsius": 600, "log10_per_second": {"r²SCAN+rVV10": 6.5, "CCSD(T) on a cluster": 5.2, "HSE06-D3(BJ)": 5.9, "rev-vdW-DF2": 6.3, "RPBE": null, "ωB97M-V on a cluster": 5.7}, "spread_in_decades": 1.3}]}]}, "notes": ["A separate search over sites and conformers found no product of this equation alone that lies more than 0.05 eV below this path's."], "states": {"about": "All of these are r²SCAN+rVV10's, unless a key names another method. An atom's number is its place in the cell, and a bonded neighbour is any atom within about 1.3 times the sum of the covalent radii, which at a saddle can be a mere contact. Energies count from the surface before the step, with any arriving gas far away. An imaginary wavenumber is from DFT's curvature along a direction that the optimiser's model gave, so its size is roughly a lower limit. Stiff vibrations are the harmonic ones above 1300 cm⁻¹, of the atoms around the reacting bonds alone. A slab's gap and edges are those of the whole thin slab at its k-points, surface states and underside included, so they aren't the material's own. Where a molecule has no bound empty level, its LUMO is a state of its box. The dipole is the whole cell's, and is positive where its positive end is on top. Bader's charges are from VASP's smooth valence density, in basins that critic2 found, and in tests lay up to 0.23 e from those of our DFT code (about 6% of Si's, and 10% of H's). ", "in_order": [{"state": "the surface before the step", "is": "a minimum", "lengths_Å": {"Si112–O111": 1.59}, "bonded_neighbours_Å": {"O111": "Si112 1.59, Si81 1.63", "Si112": "F113 1.56, F115 1.57, F114 1.58, O111 1.59"}, "bader_charges_e": {"O111": -1.62, "Si112": 3.28}, "gap_eV": {"r²SCAN+rVV10": 6.68, "HSE06-D3(BJ)": 7.75}, "band_edges_from_the_vacuum_eV": {"r²SCAN+rVV10": {"highest_filled": -8.28, "lowest_empty": -1.6}, "HSE06-D3(BJ)": {"highest_filled": -9.2, "lowest_empty": -1.45}}, "dipole_e_Å": -0.12, "angles_deg": {"Si112–O111–Si81": 144}}, {"state": "the arriving gas", "is": "a molecule of H₂O", "lengths_Å": {"O116–H117": 0.96}, "stiff_vibrations_per_cm": [1629, 3778, 3882], "bonded_neighbours_Å": {"O116": "H117 0.96, H118 0.96", "H117": "O116 0.96"}, "bader_charges_e": {"O116": -1.25, "H117": 0.62}, "homo_lumo_gap_eV": {"r²SCAN+rVV10": 7.19, "HSE06-D3(BJ)": 7.95}}, {"state": "the adsorbed complex", "is": "a minimum off the path, the lowest that was found with the gas whole, which may lie at another site", "energy_eV": -0.75, "lengths_Å": {"O116–H117": 0.98, "H117–O105": 1.75, "O116–H104": 1.76}, "stiff_vibrations_per_cm": [1659, 3395, 3831], "bonded_neighbours_Å": {"H104": "O100 0.98", "O105": "H108 0.97, Si82 1.64", "O116": "H118 0.96, H117 0.98", "H117": "O116 0.98"}, "bader_charges_e": {"H104": 0.7, "O105": -1.5, "O116": -1.32, "H117": 0.69, "sum over the atoms from the gas": 0.03}, "gap_eV": {"r²SCAN+rVV10": 6.51, "HSE06-D3(BJ)": 7.5}, "dipole_e_Å": 0.24}, {"state": "the path's start", "is": "a minimum", "energy_eV": -0.51, "lengths_Å": {"Si112–O116": 1.99, "O111–H117": 2.71, "O116–H117": 0.97, "Si112–O111": 1.61}}, {"state": "the saddle", "is": "a saddle", "energy_eV": 0.61, "lengths_Å": {"Si112–O116": 1.73, "O111–H117": 1.18, "O116–H117": 1.25, "Si112–O111": 1.91}, "angles_deg": {"H117–O116–Si112": 81, "O111–Si112–O116": 74, "O116–H117–O111": 130, "Si112–O111–H117": 75}, "imaginary_wavenumber_per_cm": 892, "stiff_vibrations_per_cm": [1954, 3565], "bonded_neighbours_Å": {"O111": "H117 1.18, Si81 1.63, Si112 1.91", "Si112": "F114 1.58, F113 1.62, F115 1.62, O116 1.73, O111 1.91", "O116": "H118 0.98, H117 1.25, Si112 1.73", "H117": "O111 1.18, O116 1.25"}, "bader_charges_e": {"O111": -1.54, "Si112": 3.28, "O116": -1.42, "H117": 0.65}, "gap_eV": {"r²SCAN+rVV10": 6.73, "HSE06-D3(BJ)": 7.82}, "dipole_e_Å": -0.45}, {"state": "the path's end", "is": "a minimum", "energy_eV": -0.35, "lengths_Å": {"Si112–O116": 1.6, "O111–H117": 0.97, "O116–H117": 1.93, "Si112–O111": 3.75}, "stiff_vibrations_per_cm": [3362, 3585], "bonded_neighbours_Å": {"O111": "H117 0.97, Si81 1.62", "Si112": "F115 1.56, F114 1.57, F113 1.58, O116 1.60", "O116": "H118 0.98, Si112 1.60", "H117": "O111 0.97"}, "bader_charges_e": {"O111": -1.48, "Si112": 3.27, "O116": -1.48, "H117": 0.68}, "gap_eV": {"r²SCAN+rVV10": 6.66, "HSE06-D3(BJ)": 7.71}, "dipole_e_Å": -0.19}, {"state": "the surface after the step", "is": "a minimum", "lengths_Å": {"O111–H117": 0.96}, "stiff_vibrations_per_cm": [3791], "bonded_neighbours_Å": {"O111": "H117 0.96, Si81 1.63", "H117": "O111 0.96"}, "bader_charges_e": {"O111": -1.49, "H117": 0.69}, "gap_eV": {"r²SCAN+rVV10": 6.58, "HSE06-D3(BJ)": 7.63}, "band_edges_from_the_vacuum_eV": {"r²SCAN+rVV10": {"highest_filled": -8.08, "lowest_empty": -1.5}, "HSE06-D3(BJ)": {"highest_filled": -9.01, "lowest_empty": -1.38}}, "dipole_e_Å": 0.01}, {"state": "the leaving gas", "is": "a molecule of SiHOF₃", "lengths_Å": {"Si112–O116": 1.6}, "stiff_vibrations_per_cm": [3871], "bonded_neighbours_Å": {"Si112": "F113 1.56, F115 1.57, F114 1.57, O116 1.60", "O116": "H118 0.96, Si112 1.60"}, "bader_charges_e": {"Si112": 3.28, "O116": -1.44}, "homo_lumo_gap_eV": {"r²SCAN+rVV10": 8.53, "HSE06-D3(BJ)": 9.32}}]}, "structures": {"about": "Positions in Å of the reacting groups and the atoms that hold them, with the vacuum along +z. The minima and saddles are r²SCAN+rVV10's. The slab is periodic in its plane, so two bonded atoms may be printed a cell apart.", "the path's start": "Si81 5.14 12.28 12.77; O111 5.09 11.55 14.20; Si112 4.45 11.00 15.57; F113 3.59 9.65 15.51; F114 5.04 11.53 16.94; F115 3.10 11.94 15.58; O116 5.95 9.70 15.66; H117 6.85 10.06 15.63; H118 5.89 9.01 14.95", "the saddle": "Si81 5.10 12.27 12.78; O111 5.20 11.56 14.24; Si112 4.83 10.31 15.63; F113 4.78 8.89 16.41; F114 4.62 11.39 16.76; F115 3.38 10.10 14.94; O116 6.54 10.25 15.39; H117 6.25 11.09 14.52; H118 7.00 9.43 15.13", "the path's end": "Si81 5.06 12.29 12.79; O111 4.75 11.61 14.23; Si112 5.95 9.28 16.91; F113 5.44 7.81 16.63; F114 6.89 9.19 18.15; F115 4.71 10.16 17.28; O116 6.65 9.93 15.62; H117 5.43 11.05 14.64; H118 7.29 9.38 15.11"}, "run_times": ["relaxations with the learned potential PET-MAD and D3(BJ) (115 atoms): 180 s on 8 vCPUs (Intel Xeon).", "search for the step's paths with the learned potential PET-MAD and D3(BJ) (118 atoms): 4,785 s on 16 vCPUs (AMD EPYC).", "starts for a second search with the learned potential PET-MAD and D3(BJ) (118 atoms): 436 s on 8 vCPUs (AMD EPYC).", "searches for saddles and their ends with a learned potential, and not DFT (118 atoms): 130 s on one shared H100.", "single points on a second search's paths with the learned potential PET-MAD and D3(BJ) (118 atoms): 308 s on 4 vCPUs (AMD EPYC).", "search for the lowest product with the learned potential PET-MAD and D3(BJ) (118 atoms): 442 s on 16 vCPUs (AMD EPYC).", "first guesses at the step's saddles with the learned potential PET-MAD and D3(BJ) (118 atoms): 546 s on 16 vCPUs (AMD EPYC).", "relaxations with a learned potential, and not DFT (112 atoms): 29 s on one shared H100.", "checks of the proposed structures with the learned potential PET-MAD and D3(BJ) (118 atoms): 44 s on 8 vCPUs (AMD EPYC).", "search for adsorbed complexes with the learned potential PET-MAD and D3(BJ), 2 runs (118 atoms): 1,047 to 1,135 s each on 16 vCPUs (AMD EPYC).", "single points of a molecule or a capped cluster in HSE06-D3(BJ), ωB97M-V, r²SCAN+rVV10, in a triple-zeta basis, in PySCF, 7 runs (3 to 12 atoms): 12 to 89 s each on 8 vCPUs (AMD EPYC, Intel Xeon).", "CCSD(T) of a molecule or a capped cluster in a triple-zeta basis, with MP2 in a quadruple-zeta one, in PySCF, 4 runs (3 to 9 atoms): 6 to 67 s each on 8 vCPUs (AMD EPYC, Intel Xeon).", "CCSD(T) of a molecule or a capped cluster in a triple-zeta basis, with MP2 in a quadruple-zeta one, in PySCF, 3 runs (12 atoms): 142 to 248 s each on 16 vCPUs (AMD EPYC, Intel Xeon)."]}